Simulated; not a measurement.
{"formula": "Ti3Sn5S12", "space_group": "Pm", "property": "Mössbauer parameters", "of": {"nucleus": "119Sn"}, "method": {"name": "r²SCAN+rVV10", "program": "dft", "known_error": "In our tests its isomer shifts missed 27 measured ones by 0.12 mm/s on average, and its splittings were typically a quarter off, and too large for tin(II)."}, "notes": ["The parameters are for atoms at rest. Velocities are for the γ ray of 23.87 keV. The splitting has the sign of eQVzz, for the excited level's tabulated quadrupole moment Q of −132 mb (Stone, IAEA, INDC(NDS)-0833, 2021). A site's number counts its element's sites in the structure's order.", "The isomer shift is against CaSnO₃ or SnO₂, from the density at the nucleus by a straight line that is fitted to the measured shifts of 27 sites. How well it ranks similar crystals hasn't been tested.", "Spin–orbit coupling is left out, which can move the gradients at and beside Sn. In our tests it moved some heavy elements' by next to nothing, and Bi's in Bi₂Se₃ by over half."], "caution": "The crystal's structure or ground state is in some doubt; see the notes after the results.", "structure": {"cell": {"a": 9.017, "b": 3.608, "c": 13.567, "beta": 90.47}, "sites": [["Ti", "1a", 0, 0, 0], ["Ti", "1a", 0.4836, 0, 0.6046], ["Ti", "1b", 0.1678, 0.5, 0.5123], ["Sn", "1a", 0.3626, 0, 0.2363], ["Sn", "1a", 0.8692, 0, 0.395], ["Sn", "1b", 0.2933, 0.5, 0.8833], ["Sn", "1b", 0.6754, 0.5, 0.1097], ["Sn", "1b", 0.7803, 0.5, 0.732], ["S", "1a", 0.0085, 0, 0.5702], ["S", "1a", 0.096, 0, 0.8392], ["S", "1a", 0.3367, 0, 0.4549], ["S", "1a", 0.4968, 0, 0.0524], ["S", "1a", 0.5858, 0, 0.7711], ["S", "1a", 0.8602, 0, 0.1613], ["S", "1b", 0.0624, 0.5, 0.3498], ["S", "1b", 0.1551, 0.5, 0.0605], ["S", "1b", 0.3165, 0.5, 0.6627], ["S", "1b", 0.5595, 0.5, 0.2803], ["S", "1b", 0.6454, 0.5, 0.551], ["S", "1b", 0.8229, 0.5, 0.948]], "relaxed_in": "r²SCAN+rVV10", "starting_structure": "a calculated one from the Materials Project"}, "values": {"sites": {"Sn1": {"isomer_shift_mm_per_s": 3.34, "quadrupole_splitting_mm_per_s": 1.39, "Vzz_1e21_V_per_m2": -15.9, "asymmetry": 0.59, "Vzz_axis": "at 46° to its shortest bond (to S)"}, "Sn2": {"isomer_shift_mm_per_s": 3.35, "quadrupole_splitting_mm_per_s": 0.94, "Vzz_1e21_V_per_m2": -10.8, "asymmetry": 0.56, "Vzz_axis": "at 46° to its shortest bond (to S)"}, "Sn3": {"isomer_shift_mm_per_s": 3.39, "quadrupole_splitting_mm_per_s": 0.78, "Vzz_1e21_V_per_m2": -9.18, "asymmetry": 0.38, "Vzz_axis": "at 44° to its shortest bond (to S)"}, "Sn4": {"isomer_shift_mm_per_s": 1.1, "quadrupole_splitting_mm_per_s": -0.17, "Vzz_1e21_V_per_m2": 2.04, "asymmetry": 0.38, "Vzz_axis": "towards a neighbouring S"}, "Sn5": {"isomer_shift_mm_per_s": 3.29, "quadrupole_splitting_mm_per_s": 1.03, "Vzz_1e21_V_per_m2": -11.8, "asymmetry": 0.58, "Vzz_axis": "at 45° to its shortest bond (to S)"}}, "mean_isomer_shift_mm_per_s": 2.9}, "ground_state": {"method": "r²SCAN+rVV10", "program": "dft", "energy_above_hull_meV_per_atom": 7, "magnetic_order": "none"}, "notes_on_the_results": {"notes": ["By Löwdin's projections, Sn1's valence shell holds 1.80 s and 1.74 p electrons, of which the p orbital along the axis of Vzz holds 0.70 electrons, and the two across it 0.52 each on average; Sn2's valence shell holds 1.79 s and 1.71 p electrons, of which the p orbital along the axis of Vzz holds 0.66 electrons, and the two across it 0.53 each on average; Sn5's valence shell holds 1.77 s and 1.73 p electrons, of which the p orbital along the axis of Vzz holds 0.67 electrons, and the two across it 0.53 each on average. These counts move charge from anions to cations, so they compare only between sites with like neighbours, and to about 0.03 electron. In our tests an imbalance of under 0.2 electron followed the gradient poorly. In a few test crystals an s electron was worth about +3.6 mm/s of shift, and a p electron −0.4.", "The remaining notes are on the crystal's structure and ground state.", "In r²SCAN+rVV10, a gap as narrow as this crystal's is often half the real one, or less."]}, "run_times": {"this_property": ["r²SCAN+rVV10 single point with electric field gradients (20 atoms, 84 k-points): 28 s on 16 vCPUs (AMD EPYC).", "r²SCAN+rVV10 single point (20 atoms, 84 k-points): 26 s on 16 vCPUs (AMD EPYC).", "Together these used 14 vCPU-minutes."]}}